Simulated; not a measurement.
{"formula": "FePdBr6", "space_group": "C2/m", "property": "band gap", "method": {"name": "HSE06, without phonons or spin–orbit coupling", "program": "dft", "known_error": "In our tests on 44 magnetic insulators of 3d metals, HSE06 missed the measured gap, mostly an edge of absorption, by 0.7 eV on average, and was usually too wide."}, "notes": ["Whether the gap is direct is judged in the zone of the magnetic cell, which is twice as large as the crystal's primitive cell and folds its bands.", "HSE06 can hold up moments and open a false gap in a compound that is really a metal, as many with one d electron or a mixed valence are.", "The remaining notes are on the crystal's structure and ground state.", "r²SCAN+U+rVV10 can choose the wrong magnetic order, or give one to a crystal that really has none."], "values": {"band_gap_eV": 1.05, "gap_type": "indirect", "least_direct_gap_eV": 1.12, "sizes_of_the_largest_moments_within_atomic_spheres_μB": {"Fe": 3.96, "Pd": 0.43}}, "structure": {"cell": {"a": 6.345, "b": 10.977, "c": 6.362, "beta": 109.68}, "sites": [["Fe", "2a", 0, 0, 0], ["Pd", "2d", 0, 0.5, 0.5], ["Br", "4i", 0.2406, 0, 0.7564], ["Br", "8j", 0.2408, 0.3418, 0.7445]], "relaxed_in": "r²SCAN+U+rVV10 (U = 2.5 eV on Fe)", "starting_structure": "a calculated one from the Alexandria database"}, "ground_state": {"method": "r²SCAN+U+rVV10", "program": "dft", "energy_above_hull_meV_per_atom": 62, "band_gap_eV": 0.32, "magnetic_order": "antiferromagnetic"}, "run_times": {"this_property": ["HSE06 single point with band energies (16 atoms, 18 k-points, bands at 9 k-points, spin-polarised): 43 s on 16 vCPUs (Intel Xeon)."]}}